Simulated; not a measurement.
{"formula": "ScCr2Ga4", "space_group": "I4/mmm", "property": "Bader charges", "method": {"name": "r²SCAN, with Bader's analysis of the density", "program": "our DFT code", "known_error": "In our tests on over 100 crystals, our DFT code's and VASP's mean charges of an element differed by 0.01 e in the median, and by about 0.3 e at most, in perchlorates, where our DFT code's match a calculation with all the electrons."}, "notes": ["A Bader charge is not an oxidation state: in a salt it's usually smaller, and in an alloy it also counts how the atoms share the space.", "Our own script averages the atoms' charges, and gives any maximum of the density on a bond between two like atoms of a non-metal or metalloid to those atoms.", "Electrons between the atoms, as in an electride, count as an atom's unless the density has a maximum there.", "The remaining notes are on the crystal's structure and ground state.", "r²SCAN puts the magnetic metals Cr, Fe and Co too low in energy beside many of their compounds, so one that has been made can seem unstable, most of all where that element is among its competing phases.", "r²SCAN can give a metal moments that are too large, or that the real one lacks, and can choose the wrong order."], "structure": {"cell": {"a": 6.565, "c": 5.139}, "sites": [["Sc", "2a", 0, 0, 0], ["Cr", "4d", 0, 0.5, 0.25], ["Ga", "8h", 0.3021, 0.3021, 0]], "relaxed_in": "r²SCAN", "starting_structure": "a calculated one from the Alexandria database"}, "values": {"mean_charges_e": {"Sc": 1.46, "Cr": 0.45, "Ga": -0.59}, "mean_basin_volumes_Å3": {"Sc": 11.9, "Cr": 12.9, "Ga": 18.2}}, "ground_state": {"method": "r²SCAN", "program": "our DFT code", "energy_above_hull_meV_per_atom": 29, "magnetic_order": "antiferromagnetic"}, "run_times": {"this_property": ["Our DFT code, r²SCAN single point with Bader charges (14 atoms, 384 k-points, spin-polarised): 24 s on 16 vCPUs (Intel Xeon)."]}}